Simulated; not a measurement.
{"reaction": "LaCl3 → LaCl2 + Cl", "what": "Loss of Cl from lanthanum trichloride as a radical, in the gas", "about": "Each species is calculated as one uncharged molecule in vacuum, in its lowest form found, whatever its form in a real solid, liquid or vapour. Molecules are chosen to fill series, and some have never been made.", "series": ["Loss of Cl from MCl3 as a radical, in the gas", "Loss of X from LaCl2X as a radical, in the gas", "Loss of X from LaX3 as a radical, in the gas", "Loss of Cl from LaClₙ as a radical, in the gas"], "method": {"program": "The DFT code, in Gaussian basis sets, with all electrons and scalar relativity (X2C).", "structures": "Shapes, conformers and spins were searched with the learned potential OrbMol-v2. The lowest few of each spin were then relaxed in PBE0-D3(BJ), which also gave the harmonic vibrations. That used x2c-TZVPPall on C and H, and the energies' basis on other atoms.", "energies": "Single points on those structures, each with a search for lower electronic states, in x2c-TZVPPall (quadruple zeta from K on) with added diffuse functions, and with no counterpoise correction. Open shells are unrestricted, and so is a singlet where that lowers it. Each species has the spin that is lowest in ωB97M-V, which is the main method. ωB97M(2) is a double hybrid. Its second-order term can fail badly for a partly filled d shell, above all in the first row.", "CCSD(T)": "On restricted Hartree–Fock orbitals, in x2c-TZVPPall, plus MP2's change on going to x2c-QZVPPall with added diffuse functions. Hf to Hg instead have cc-pwCVTZ-PP and cc-pwCVQZ-PP, with core potentials. The valence is correlated, with any shells just under it, and the rest is frozen. It isn't extrapolated to a complete basis.", "thermal_terms": "An ideal gas at 1 bar, of rigid rotors with PBE0-D3(BJ)'s unscaled harmonic vibrations. The entropy of modes under about 100 cm⁻¹ is damped by Grimme's formula. Only one conformer counts, so entropies and free energies of floppy molecules are rough. All the methods share these terms, and the spin–orbit shift.", "charges_and_bond_orders": "Intrinsic charges and spin populations come from the DFT code's own form of intrinsic atomic orbitals, and bond orders are Wiberg–Mayer indices in similar orbitals.", "spin_orbit_coupling": "Its shift is that of self-consistent two-component PBE0, in a triple-zeta basis with spin–orbit core potentials on heavy atoms. A light degenerate radical has its first-order lowering instead, and a free F, Cl or Br atom has its hydride's shift plus that lowering (an atom's from the DFT code's built-in PBE atom)."}, "check_against_measurements": "This reaction counts as unchecked, as the check had too few cases like it. On 30 measured transition metals' bond enthalpies (nearly all to F, Cl or methyl, and none of them to Zr or Hf), ωB97M-V is off by a mean of 18 kJ/mol (4.8%), and passes the marks that were set beforehand.", "check_of_the_search": "Of 139 random reactions that were searched again, with 2.5 times the effort and other random starts, 0 of 263 species and 2 of 32 saddles came out over 4 kJ/mol lower. The largest fall in a barrier was 41 kJ/mol (13%). The reaction enthalpies moved by a mean of 0.1 kJ/mol (0.04%). That leaves out 1 whose repeat hadn't ended.", "products_less_reactants": {"enthalpy_at_298_K_kJ_per_mol": {"ωB97M-V": 527.1, "PBE0-D3(BJ)": 512.7, "r²SCAN-D4": 517.0, "ωB97M(2)": 512.9, "CCSD(T)": 507.9}, "agreement": "The 5 values agree on its sign. They span 19 kJ/mol, or 4% of ωB97M-V's.", "its_parts_kJ_per_mol": {"ωB97M-V electronic energy": 532.5, "spin–orbit shift": -3.7, "PBE0-D3(BJ) zero-point energy": -2.4, "heating to 298 K": 0.8}, "PBE0-D3(BJ)_entropy_at_298_K_J_per_mol_K": 125, "ωB97M-V_Gibbs_energy_at_1_bar_kJ_per_mol": {"298 K": 490, "500 K": 463, "700 K": 436}, "D3(BJ)_dispersion's_part_of_PBE0's_value_kJ_per_mol": 2.3}, "the_broken_bond_in_PBE0-D3(BJ)": {"ligand": "Cl", "distances_Å": {"La–Cl": 2.573}, "bond_order": 1.01, "relaxed_force_constant_N_per_m": 160, "ligand's_intrinsic_charge_e": -0.4, "ligand's_Bader_charge_e": -0.7, "electronic_energy_to_part_the_unrelaxed_fragments_kJ_per_mol": 517, "their_relaxation_afterwards_kJ_per_mol": {"the rest": -1, "the ligand": 0}}, "ceilings_on_the_rate": {"method": "A rough ceiling, as no path was searched: the equilibrium constant, times the rate at which the two products would rejoin if every collision of hard spheres 5 Å across did so, and at most kT/h. A barrier to rejoining, a change of spin or the need to line up makes the real rate lower, perhaps by powers of ten. It's the forward rate alone, in the high-pressure limit, so a small molecule at a reactor's pressure can be far slower, and a surface far faster. The rates aren't checked against measurements, and an error of 10 kJ/mol changes one 8-fold at 300 °C. The methods share their entropies, whose error can be tenfold too, and isn't in the spread.", "200 °C": {"log10_of_the_rate_per_s": {"ωB97M-V": -41.7, "PBE0-D3(BJ)": -40.1, "r²SCAN-D4": -40.6, "ωB97M(2)": -40.1, "CCSD(T)": -39.5}, "spread_across_methods_in_powers_of_ten": 2.1, "in_ωB97M-V": {"set_by": "the products' parting", "ΔH_kJ_per_mol": 527, "log10_of_the_prefactor_of_exp(−ΔH/RT)_per_s": 16.5}}, "300 °C": {"log10_of_the_rate_per_s": {"ωB97M-V": -31.5, "PBE0-D3(BJ)": -30.2, "r²SCAN-D4": -30.6, "ωB97M(2)": -30.2, "CCSD(T)": -29.7}, "spread_across_methods_in_powers_of_ten": 1.8, "in_ωB97M-V": {"set_by": "the products' parting", "ΔH_kJ_per_mol": 527, "log10_of_the_prefactor_of_exp(−ΔH/RT)_per_s": 16.5}}, "400 °C": {"log10_of_the_rate_per_s": {"ωB97M-V": -24.3, "PBE0-D3(BJ)": -23.2, "r²SCAN-D4": -23.5, "ωB97M(2)": -23.2, "CCSD(T)": -22.8}, "spread_across_methods_in_powers_of_ten": 1.5, "in_ωB97M-V": {"set_by": "the products' parting", "ΔH_kJ_per_mol": 526, "log10_of_the_prefactor_of_exp(−ΔH/RT)_per_s": 16.5}}}, "species": [{"species": "LaCl3", "name": "lanthanum trichloride", "formula": "Cl3La", "spin": "singlet", "starts_relaxed": {"by the learned potential": 16, "by DFT, until clearly higher": 3}, "in_PBE0-D3(BJ)": {"bonds_to_the_centre": [{"ligand": "Cl", "count": 3, "distances_Å": {"La–Cl": 2.573}, "bond_order": 1.01, "relaxed_force_constant_N_per_m": 160, "ligand's_intrinsic_charge_e": -0.4}], "angles_degrees": {"Cl–La–Cl": [119]}, "centre's_charge_e": {"intrinsic": 1.2, "Bader": 2.11}, "dipole_moment_D": 1.69, "highest_filled_level_eV": -8.9, "orbital_gap_eV": 6.33, "zero_point_energy_kJ_per_mol": 6.7, "entropy_at_298_K_J_per_mol_K": 358, "strongest_harmonic_infrared_bands_[cm⁻¹,km/mol]": [[311, 1], [326, 297]], "atoms_Å": "La 0.000 0.000 0.000; Cl 1.425 -1.490 -1.539; Cl 0.240 2.557 -0.159; Cl -1.061 -1.029 2.106"}}, {"species": "LaCl2", "name": "lanthanum dichloride", "formula": "Cl2La", "spin": "doublet", "⟨S²⟩_in_ωB97M-V": 0.751, "starts_relaxed": {"by the learned potential": 8, "by DFT, until clearly higher": 3}, "in_PBE0-D3(BJ)": {"bonds_to_the_centre": [{"ligand": "Cl", "count": 2, "distances_Å": {"La–Cl": 2.543}, "bond_order": 1.11, "relaxed_force_constant_N_per_m": 169, "ligand's_intrinsic_charge_e": -0.36}], "angles_degrees": {"Cl–La–Cl": [116]}, "centre's_charge_e": {"intrinsic": 0.72, "Bader": 1.41}, "centre's_intrinsic_spin_population": 1.02, "dipole_moment_D": 4.86, "highest_filled_level_eV": -4.35, "orbital_gap_eV": 2.19, "zero_point_energy_kJ_per_mol": 4.2, "entropy_at_298_K_J_per_mol_K": 317, "strongest_harmonic_infrared_bands_[cm⁻¹,km/mol]": [[323, 160]], "atoms_Å": "La 0.000 0.000 0.000; Cl -2.368 -0.686 0.623; Cl 1.252 -1.591 -1.539"}}, {"species": "Cl", "name": "chlorine atom", "formula": "Cl", "smiles": "[Cl]", "spin": "doublet", "⟨S²⟩_in_ωB97M-V": 0.752}], "run_times": ["search over shapes, conformers and spins, with the learned potential OrbMol-v2, 2 runs (3 to 4 atoms): 11 to 17 s each on 4 vCPUs (AMD EPYC).", "PBE0-D3(BJ) relaxations and vibrations, in the DFT code, 3 runs (1 to 4 atoms): 5 to 355 s each on 4 vCPUs (AMD EPYC, Intel Xeon).", "single points in four functionals, with PBE0's charges and bond orders, in the DFT code, 3 runs (1 to 4 atoms): 7 to 116 s each on 4 vCPUs (AMD EPYC, Intel Xeon).", "PBE0 single points without and with spin–orbit coupling, in the DFT code, 3 runs (2 to 4 atoms): 3 to 23 s each on 4 vCPUs (AMD EPYC).", "CCSD(T) in a triple-zeta basis, and MP2 in a quadruple-zeta one, in the DFT code, 2 runs (3 to 4 atoms): 38 to 99 s each on 8 vCPUs (AMD EPYC).", "CCSD(T) in a triple-zeta basis, and MP2 in a quadruple-zeta one, in the DFT code (1 atoms): 4 s on 4 vCPUs (AMD EPYC).", "PBE0-D3(BJ) single points of the two unrelaxed fragments, in the DFT code (3 atoms): 17 s on 4 vCPUs (AMD EPYC)."]}